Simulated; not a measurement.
{"formula": "Sr2Zn3Ga2", "space_group": "C2/m", "property": "orbital make-up of the electronic states", "method": {"name": "r²SCAN, with Löwdin's projections of the states", "program": "our DFT code", "known_error": "In our tests on 61 crystals, our DFT code and VASP agreed within 0.05 eV on a centre and 1 point on a share nine times in ten, but another choice of orbitals often changes a share by 10 to 60% of itself, and typically moves a centre by 0.1 eV, or by 0.3 for an early metal's d and 0.7 for a metal's p."}, "notes": ["Our DFT code projects the states on free atoms' orbitals, made orthogonal by Löwdin's method, and our own script averages over energy, so counts and shares are approximate.", "A shell's centre is the mean energy of the middle 80% of its filled states, over all its element's atoms, and its marks are the means around their 10% and 90% points. Its count includes its share of the bonds, so a formally empty shell has one too.", "In our tests against measurement (in arXiv:1505.05245 and arXiv:2007.11150), r²SCAN put the d states of Zn and Cd 1.6 to 3.2 eV too high.", "Energies are from the Fermi level, and states are counted down to −17 eV. A shell may have gaps between its marks, so its centre is a mean and needn't be a level. Weight in a distant band can pull a mark far out, and the centre too.", "Densities of states are of both spins, and are converged to about 5%, except beside narrow peaks and in dips. Those at the Fermi level are averaged over about 0.1 eV, so beside a steep edge they take in its tail.", "The rest of the states lies in shells that aren't named, such as most elements' outer s, or in no orbital, as between the atoms. Most metals' empty p shells aren't projected on, so their neighbours' counts and shares take in part of that weight.", "The empty d shell of Sr is projected on for the shares, and not for the counts.", "The d shell of Sr is wide enough to take in part of the neighbours' states, so its weight at the Fermi level can be too high."], "structure": {"cell": {"a": 11.797, "b": 4.264, "c": 6.94, "beta": 104.52}, "sites": [["Sr", "4i", 0.3227, 0, 0.2703], ["Zn", "2a", 0, 0, 0], ["Zn", "4i", 0.0505, 0, 0.3671], ["Ga", "4i", 0.4007, 0, 0.8179]], "relaxed_in": "r²SCAN", "starting_structure": "a calculated one from the Alexandria database"}, "values": {"filled_shells": {"Zn 3d": {"electrons_per_atom": 10.0, "centre_eV": -7.51, "lower_mark_eV": -8.1, "upper_mark_eV": -7.1}, "Ga 4s": {"electrons_per_atom": 1.6, "centre_eV": -5.97, "lower_mark_eV": -8.8, "upper_mark_eV": -2.2}, "Ga 4p": {"electrons_per_atom": 3.2, "centre_eV": -2.07, "lower_mark_eV": -6.1, "upper_mark_eV": -0.3}}, "states_at_the_fermi_level_per_eV_per_atom": 0.58, "mean_states_per_eV_per_atom_in_ranges_from_the_fermi_level": {"−1.5 to 0 eV": 0.49, "−0.3 to 0 eV": 0.59, "0 to 0.3 eV": 0.54, "0 to 1.5 eV": 0.43}, "shares_at_the_fermi_level_percent": {"Sr 4d": 40, "Ga 4p": 32, "Ga 4s": 2, "Zn 3d": 1, "the rest": 26}, "states_at_the_fermi_level_per_eV_per_atom_of_its_element": {"Sr 4d": 0.8, "Zn 3d": 0.01, "Ga 4s": 0.037, "Ga 4p": 0.65}}, "ground_state": {"method": "r²SCAN", "program": "our DFT code", "energy_above_hull_meV_per_atom": 75, "magnetic_order": "none"}, "notes_on_the_results": {"notes": ["Within 1.5 eV of the Fermi level the density of states, per eV and atom and averaged over about 0.1 eV, is highest (0.61) at −0.15 eV. Within 1.5 eV of the Fermi level it is lowest (0.34) at the upper end of that range."]}, "run_times": {"this_property": ["Our DFT code, r²SCAN single point with density of states, 2 runs (7 atoms, 486 k-points, 2,890-point k-mesh for the density of states): 38 to 44 s each on 16 vCPUs (AMD EPYC).", "Of these, the runs added for the analysis of the shells (methods run: r²SCAN) used 10 vCPU-minutes.", "Of these, the runs added for the analysis of the Fermi level (methods run: r²SCAN) used 12 vCPU-minutes.", "A calculation may also rest on runs that weren't added for it."]}}